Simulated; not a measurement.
{"material": "amorphous SiO₂/largely crystalline HfO₂ with an oxide layer of 50% Al and 50% Dy, at 3.6×10¹⁴ cations/cm²", "family": "thinner and thicker dipole layers between amorphous silica and largely crystalline hafnia", "design": {"dopant": "Al", "codopant": "Dy", "share": 50, "cations": 4}, "added_cations_1e14_per_cm2": {"Al": 1.81, "Dy": 1.81}, "method": "Learned potentials made this structure. NEP89 quenched the two films, and PET-MAD relaxed them, and then, with every mass set to 25 u, melted the middle of the stack at 5000 K, held it at 3200 K for 4.5 ps, cooled it to 1400 K in 9 ps and then to 100 K, and relaxed it. r²SCAN in our DFT code at 500 eV (PAW, Γ point, dipole correction) then relaxed it for up to 12 steps, towards 0.12 eV/Å. Atoms tagged 0 stayed where the potentials put them, and those tagged 2 moved as one body. The undoped stacks' and crystalline oxides' values were calculated beforehand in our DFT code, with the same PAW files. A threshold shift is the vacuum step of a blank, which is the same stack with a layer of HfO₂, less this stack's. The learned potential is poor for open 4f shells, so it melted Y in place of Dy, and only the DFT relaxation tells the two apart. There Dy is trivalent, with its 4f electrons held in the core, so their levels are left out of the gap. The blank's layer has as many cations as this one. What HSE06 adds to the blank is taken from a blank with eight. No cell was tested for whether bonds still join the silica to the hafnia.", "check_against_measurements": "At this dose the method failed its check. With La, Al and Y, mean shifts from the blank were 0.165 V off, where predicting no shift gives 0.166, though the three came out in the measured order. From the stack with no layer, which wasn't the check's zero, they were 0.05 V off. The measured values were interpolated or scaled from other doses, and the other elements and quantities are unchecked at this one. Measured with Al alone, in other stacks: +40 mV for each 10¹⁴/cm² (Suarez-Segovia et al., IEEE Electron Device Letters), and +0.12 V for 0.56 nm of its oxide (Zheng et al., IEEE Transactions on Electron Devices, 2022). Measured with Dy alone, in other stacks: about −0.25 V from a 1 nm cap, of which an unknown share reached the interface (Van Elshocht et al., Journal of Vacuum Science and Technology B 27, 209, 2009).", "limits": "There is no silicon channel, gate metal or fixed charge, and the layer was put at the interface by hand. The potentials have no explicit long-range electrostatics. PET-MAD's energies favour large dipoles more than r²SCAN's do, so it probably exaggerates differences between layers. The slab's free faces can set its gap. The melt's height is fixed by an assumed volume for each oxide, which the added thickness mostly repeats.", "note": "This is one small glass. Its step scatters from glass to glass by 0.6 to 1.2 V, depending on the layer, so only the mean of many is a prediction. A state's shares are as our DFT code divides it among the atoms, and another division would give other shares.", "caution": "Some of these results are doubtful; see the notes after them.", "zero_of_the_shifts": "The blank only adds HfO₂ to HfO₂, which should shift nothing, yet its vacuum step lies 0.21 ± 0.05 V from that of the stack with no layer, for an unknown cause. So the zero of these shifts is unsure by about that much, and those from the blank were mostly more negative than the measured ones. This layer's mean shift is negative from the blank and positive from the stack with no layer, so the calculation doesn't show which way it moves a threshold.", "threshold_shift_of_all_cells_V": {"mean": -0.112, "standard_error": 0.088, "cells": 124, "mean_from_the_stack_with_no_layer": 0.103}, "r2SCAN": {"vacuum_step_hafnia_less_silica_eV": -1.472, "slab_gap_eV": 4.475, "highest_filled_state_shares": {"O": 0.95, "Si": 0.01, "Hf": 0.04, "Al": 0.0, "Dy": 0.0}, "lowest_empty_state_shares": {"O": 0.41, "Si": 0.0, "Hf": 0.59, "Al": 0.0, "Dy": 0.0}, "threshold_shift_V": 1.147, "largest_force_left_eV_per_angstrom": 0.24, "dopants": {"Al": {"effective_coordination_number": 4.37, "oxygen_bond_angstrom": 1.816, "share_of_its_oxygens_on_Si": 0.22, "share_of_its_oxygens_on_Hf": 0.89}, "Dy": {"effective_coordination_number": 4.98, "oxygen_bond_angstrom": 2.23, "share_of_its_oxygens_on_Si": 0.33, "share_of_its_oxygens_on_Hf": 0.89}}, "Si_O_Si_bridges": 44, "oxygens_on_one_Si": 9, "O_O_bonds": 0}, "structure_from_the_learned_potentials": {"cell_angstrom": [10.5, 10.5, 28.0], "elements": "O Si O O O O Si O O O Si O O O Si O O Si O Si O Si O O O Si O Si Si O Si Si O O O O Si O O O O O Si O O O O O Si Si Si Si O O O O O O O O Si O O Si Si Si O O Si O Si O Hf O O O Hf Hf Hf O O O Hf Hf O O O Hf Hf O O Hf O O O O Hf O O Hf Hf Hf O O O O O O Hf O Hf O O O O O Hf O Hf Hf O Hf O Hf O O O O O O Hf O Hf O O O O O Hf Hf O O O O O Al O O Al O O O Dy Dy", "tags": "1010111101100101101110101000101111011100001000010010101001000001011011002222222111221221121211111221122211222111212121212121212122112212121112111111111111", "positions_angstrom": [[7.159, 4.636, 16.808], [9.276, 6.598, 8.993], [1.392, 10.198, 10.592], [2.996, 5.014, 5.276], [7.664, 2.034, 11.44], [0.275, 0.537, 12.9], [0.214, 7.457, 14.362], [0.041, 8.794, 15.328], [1.563, 6.036, 7.007], [8.818, 6.589, 10.596], [0.145, 0.499, 11.282], [9.256, 2.443, 7.56], [2.486, 1.594, 9.0], [4.951, 8.816, 12.24], [8.118, 1.306, 7.45], [9.175, 0.079, 10.652], [4.01, 3.721, 11.922], [5.619, 5.34, 8.547], [3.843, 0.568, 11.239], [2.796, 0.326, 10.023], [8.67, 5.225, 12.861], [3.418, 9.474, 7.53], [2.056, 2.42, 13.312], [8.483, 7.932, 8.475], [8.826, 2.908, 13.249], [4.455, 5.193, 5.979], [5.246, 6.572, 5.617], [1.819, 4.564, 6.343], [1.064, 1.371, 14.089], [4.248, 5.209, 7.637], [5.191, 10.38, 11.85], [0.382, 3.518, 10.466], [2.708, 4.896, 13.835], [9.326, 3.964, 10.724], [0.328, 7.123, 8.939], [4.877, 6.14, 12.393], [5.579, 7.505, 12.951], [1.456, 4.256, 11.454], [0.644, 3.569, 8.848], [4.739, 2.2, 7.693], [10.146, 8.079, 6.565], [4.772, 8.794, 6.954], [8.61, 6.726, 12.216], [6.522, 4.073, 8.028], [7.016, 1.912, 6.416], [3.622, 9.763, 9.133], [6.17, 6.789, 8.075], [6.482, 10.328, 10.83], [5.922, 2.996, 6.937], [5.887, 7.631, 6.701], [7.698, 0.797, 10.383], [8.675, 8.676, 7.049], [1.782, 0.32, 15.053], [8.685, 10.321, 7.098], [0.442, 1.988, 10.833], [0.257, 4.085, 6.24], [2.465, 3.141, 6.865], [9.771, 7.539, 13.038], [2.119, 8.528, 7.383], [7.323, 1.287, 8.864], [10.026, 3.853, 7.694], [3.101, 0.407, 6.797], [5.366, 3.873, 5.677], [5.201, 4.768, 11.599], [0.922, 7.451, 7.446], [8.258, 3.732, 11.947], [6.663, 4.188, 11.929], [9.201, 5.213, 8.094], [2.533, 3.818, 12.642], [5.234, 5.228, 10.064], [3.167, 1.871, 7.545], [7.318, 8.254, 6.211], [9.703, 2.407, 21.194], [8.348, 9.411, 22.655], [3.097, 5.907, 22.665], [8.347, 5.907, 22.656], [9.716, 5.906, 21.188], [7.046, 4.154, 22.294], [9.715, 9.408, 21.186], [9.601, 2.236, 18.987], [9.223, 9.382, 19.138], [6.732, 9.528, 18.393], [1.801, 7.657, 22.295], [7.052, 7.658, 22.286], [8.536, 7.748, 16.826], [8.289, 0.671, 20.704], [5.898, 2.409, 22.723], [0.191, 1.999, 17.208], [7.888, 7.78, 18.669], [3.039, 4.15, 20.714], [1.349, 0.26, 17.617], [1.793, 0.659, 22.302], [4.456, 0.78, 17.071], [3.177, 8.731, 16.424], [6.969, 5.915, 18.915], [8.464, 10.262, 13.93], [5.14, 9.327, 16.911], [0.645, 2.407, 22.724], [5.568, 4.155, 20.91], [7.45, 1.344, 13.555], [3.08, 4.24, 18.564], [4.463, 5.908, 21.192], [0.32, 4.155, 20.912], [5.908, 5.912, 22.714], [9.091, 0.555, 16.9], [1.93, 2.708, 17.897], [3.052, 7.659, 20.71], [5.567, 0.661, 20.91], [4.451, 2.409, 21.201], [1.116, 8.055, 17.692], [3.087, 0.832, 18.533], [1.668, 5.708, 18.837], [5.909, 9.406, 22.716], [4.167, 2.48, 19.123], [5.578, 7.659, 20.898], [7.208, 2.452, 15.168], [7.046, 0.66, 22.293], [7.117, 2.39, 18.418], [4.463, 9.409, 21.194], [8.543, 9.508, 15.73], [3.089, 2.41, 22.683], [3.037, 7.475, 18.288], [8.29, 4.148, 20.706], [8.257, 4.228, 18.491], [0.656, 5.911, 22.719], [3.892, 9.387, 18.907], [3.097, 9.41, 22.666], [4.572, 4.358, 17.142], [0.319, 0.662, 20.911], [3.038, 0.671, 20.715], [3.233, 6.518, 14.812], [4.268, 5.895, 19.092], [1.794, 4.154, 22.301], [8.34, 2.409, 22.674], [2.544, 6.082, 16.628], [0.33, 7.658, 20.901], [9.468, 6.03, 18.925], [8.303, 7.66, 20.701], [8.097, 0.58, 18.692], [0.345, 6.258, 17.409], [9.847, 4.056, 17.116], [0.655, 9.405, 22.717], [1.785, 7.526, 14.011], [5.028, 7.434, 14.483], [6.576, 9.81, 15.708], [5.665, 5.674, 17.735], [7.184, 7.411, 12.646], [5.171, 7.332, 17.317], [1.54, 9.505, 16.26], [0.112, 2.295, 15.152], [10.35, 6.136, 15.303], [5.616, 0.772, 13.12], [5.774, 2.603, 16.761], [8.885, 4.158, 15.052]]}, "structure_after_r2SCAN": {"cell_angstrom": [10.5, 10.5, 28.0], "elements": "O Si O O O O Si O O O Si O O O Si O O Si O Si O Si O O O Si O Si Si O Si Si O O O O Si O O O O O Si O O O O O Si Si Si Si O O O O O O O O Si O O Si Si Si O O Si O Si O Hf O O O Hf Hf Hf O O O Hf Hf O O O Hf Hf O O Hf O O O O Hf O O Hf Hf Hf O O O O O O Hf O Hf O O O O O Hf O Hf Hf O Hf O Hf O O O O O O Hf O Hf O O O O O Hf Hf O O O O O Al O O Al O O O Dy Dy", "tags": "1010111101100101101110101000101111011100001000010010101001000001011011002222222111221221121211111221122211222111212121212121212122112212121112111111111111", "positions_angstrom": [[6.979, 4.457, 16.514], [9.276, 6.598, 8.993], [1.3, 10.094, 10.339], [2.996, 5.014, 5.276], [7.636, 1.846, 11.416], [0.287, 0.277, 12.664], [0.173, 7.186, 14.17], [0.039, 8.54, 15.113], [1.563, 6.036, 7.007], [8.725, 6.509, 10.531], [0.043, 0.318, 11.078], [9.256, 2.443, 7.56], [2.486, 1.594, 9.0], [4.835, 8.674, 12.093], [8.118, 1.306, 7.45], [9.062, -0.136, 10.519], [3.892, 3.677, 11.706], [5.619, 5.34, 8.547], [3.705, 0.478, 11.258], [2.73, 0.29, 9.977], [8.439, 5.126, 12.751], [3.418, 9.474, 7.53], [2.14, 2.139, 13.079], [8.483, 7.932, 8.475], [8.726, 2.81, 13.211], [4.455, 5.193, 5.979], [5.246, 6.572, 5.617], [1.819, 4.564, 6.343], [1.207, 1.006, 13.809], [4.248, 5.209, 7.637], [5.082, 10.257, 11.752], [0.26, 3.396, 10.43], [2.705, 4.612, 13.796], [9.205, 3.854, 10.665], [0.328, 7.123, 8.939], [4.858, 5.98, 12.552], [5.51, 7.459, 12.908], [1.295, 4.083, 11.484], [0.644, 3.569, 8.848], [4.739, 2.2, 7.693], [10.146, 8.079, 6.565], [4.772, 8.794, 6.954], [8.484, 6.622, 12.125], [6.522, 4.073, 8.028], [7.016, 1.912, 6.416], [3.622, 9.763, 9.133], [6.17, 6.789, 8.075], [6.338, 10.224, 10.686], [5.922, 2.996, 6.937], [5.887, 7.631, 6.701], [7.616, 0.645, 10.323], [8.675, 8.676, 7.049], [2.06, -0.138, 14.538], [8.685, 10.321, 7.098], [0.235, 1.84, 10.667], [0.257, 4.085, 6.24], [2.465, 3.141, 6.865], [9.696, 7.378, 12.894], [2.119, 8.528, 7.383], [7.323, 1.287, 8.864], [10.026, 3.853, 7.694], [3.101, 0.407, 6.797], [5.366, 3.873, 5.677], [5.129, 4.69, 11.555], [0.922, 7.451, 7.446], [8.14, 3.566, 11.876], [6.522, 3.95, 11.84], [9.201, 5.213, 8.094], [2.477, 3.623, 12.542], [5.265, 5.339, 10.09], [3.167, 1.871, 7.545], [7.318, 8.254, 6.211], [9.5, 2.074, 20.821], [8.145, 9.078, 22.282], [2.894, 5.574, 22.291], [8.145, 5.574, 22.283], [9.513, 5.573, 20.814], [6.844, 3.821, 21.92], [9.513, 9.075, 20.813], [9.379, 1.949, 18.671], [8.941, 9.032, 18.761], [6.485, 9.281, 18.003], [1.598, 7.324, 21.921], [6.85, 7.324, 21.913], [8.278, 7.469, 16.479], [8.086, 0.338, 20.331], [5.695, 2.076, 22.349], [0.025, 1.718, 16.886], [7.516, 7.462, 18.299], [2.837, 3.816, 20.34], [1.265, -0.051, 17.145], [1.59, 0.326, 21.928], [4.262, 0.349, 16.676], [3.05, 8.254, 16.102], [6.768, 5.51, 18.706], [8.504, 10.057, 13.678], [5.078, 8.951, 16.365], [0.443, 2.074, 22.351], [5.366, 3.822, 20.536], [7.425, 1.135, 13.479], [2.896, 3.936, 18.178], [4.261, 5.574, 20.819], [0.117, 3.822, 20.538], [5.705, 5.579, 22.341], [8.987, 0.269, 16.605], [1.755, 2.362, 17.635], [2.849, 7.326, 20.337], [5.364, 0.328, 20.537], [4.248, 2.076, 20.828], [0.971, 7.702, 17.541], [2.939, 0.496, 18.168], [1.469, 5.324, 18.588], [5.706, 9.073, 22.343], [4.032, 2.153, 18.708], [5.376, 7.326, 20.525], [7.089, 2.264, 15.043], [6.843, 0.327, 21.92], [6.902, 2.084, 18.059], [4.26, 9.076, 20.821], [8.501, 9.225, 15.438], [2.886, 2.077, 22.309], [2.84, 7.204, 18.08], [8.087, 3.815, 20.332], [8.058, 3.879, 18.19], [0.453, 5.578, 22.345], [3.693, 9.062, 18.589], [2.894, 9.077, 22.293], [4.43, 4.063, 16.775], [0.117, 0.328, 20.538], [2.836, 0.338, 20.342], [3.201, 6.307, 14.689], [4.092, 5.586, 18.724], [1.592, 3.821, 21.927], [8.137, 2.076, 22.3], [2.434, 5.736, 16.42], [0.127, 7.325, 20.528], [9.26, 5.679, 18.588], [8.1, 7.326, 20.327], [7.883, 0.26, 18.329], [0.193, 5.942, 17.195], [9.638, 3.715, 16.757], [0.453, 9.072, 22.344], [1.733, 7.173, 13.777], [4.987, 7.53, 14.46], [6.566, 9.77, 15.394], [5.531, 5.337, 17.446], [7.102, 7.377, 12.578], [5.333, 7.073, 17.108], [1.566, 9.262, 15.825], [0.275, 1.77, 14.924], [10.23, 5.901, 15.089], [5.578, 0.593, 13.027], [5.493, 2.213, 16.461], [8.486, 4.165, 14.911]]}, "notes_on_the_results": {"known_limit": "Where our DFT code holds a lanthanide's 4f shell in the core, it uses pslibrary's PAW files with an added f projector. That projector was set by agreement with VASP, so a repeat in VASP isn't wholly independent. "}, "run_times": ["melt and quench of 2 cells with the learned potential PET-MAD, 64 runs (154 atoms): 1,965 to 4,939 s each on 4 vCPUs (AMD EPYC, Intel Xeon).", "r²SCAN relaxation in our DFT code, 126 runs (154 atoms): 100 to 594 s each on 16 vCPUs (AMD EPYC, Intel Xeon).", "HSE06 single point in our DFT code, 4 runs (154 atoms): 413 to 609 s each on 16 vCPUs (AMD EPYC)."]}